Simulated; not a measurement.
{"formula": "MgIn2F4", "space_group": "C2/c", "property": "electric field gradients and quadrupole couplings", "method": {"name": "r²SCAN", "program": "dft", "known_error": "In our tests on 74 crystals, 83 quadrupole couplings of various elements lay typically 10% from the measured ones, and within 25% four times in five, though small ones can be far off."}, "notes": ["The gradients are for atoms at rest. Vzz is the tensor's principal value of largest size. A coupling is the size of eQVzz/h, for the isotope's tabulated quadrupole moment Q (Stone, IAEA, INDC(NDS)-0833, 2021). A site's number counts its element's sites in the structure's order.", "Spin–orbit coupling is left out, which can move the gradients at and beside In. In our tests it moved some heavy elements' by next to nothing, and Bi's in Bi₂Se₃ by over half.", "The remaining notes are on the crystal's structure and ground state.", "The gap of a halide in r²SCAN is typically 25 to 35% too narrow, by our tests."], "caution": "Some of these results are doubtful; see the notes after them.", "values": {"sites": {"Mg": {"Vzz_1e21_V_per_m2": -0.51, "asymmetry": 0.93, "isotope": "25Mg", "quadrupole_coupling_size_MHz": 2.46, "highest_NQR_line_MHz": 0.658}, "In": {"Vzz_1e21_V_per_m2": -8.71, "asymmetry": 0.42, "Vzz_axis": "at 37° to its shortest bond (to F)", "isotope": "115In", "quadrupole_coupling_size_MHz": 163, "highest_NQR_line_MHz": 26.7}, "F1": {"Vzz_1e21_V_per_m2": -3.21, "asymmetry": 0.44}, "F2": {"Vzz_1e21_V_per_m2": -4.59, "asymmetry": 0.19}}}, "structure": {"cell": {"a": 10.373, "b": 8.504, "c": 5.287, "beta": 93.5}, "sites": [["Mg", "4e", 0, 0.0866, 0.25], ["In", "8f", 0.1584, 0.3557, 0.7373], ["F", "8f", 0.0975, 0.0869, 0.5864], ["F", "8f", 0.1333, 0.2325, 0.1263]], "relaxed_in": "r²SCAN", "starting_structure": "a calculated one from the Alexandria database"}, "ground_state": {"method": "r²SCAN", "program": "dft", "energy_above_hull_meV_per_atom": 63, "magnetic_order": "none"}, "notes_on_the_results": {"notes": ["By Löwdin's projections, In's p orbital along the axis of Vzz holds 0.34 electrons, and the two across it 0.28 each on average. These counts move charge from anions to cations, so they compare only between sites with like neighbours, and to about 0.03 electron. In our tests an imbalance of under 0.2 electron followed the gradient poorly.", "Where the asymmetry is near 1, Vzz's sign and axis say little.", "The remaining notes are on the crystal's structure and ground state.", "The crystal's relaxation began in space group P-1 with 14 atoms in the primitive cell, and ended within 0.03 Å of the higher symmetry of space group C2/c."]}, "run_times": {"this_property": ["r²SCAN single point with electric field gradients (14 atoms, 168 k-points): 14 s on 16 vCPUs (Intel Xeon).", "r²SCAN single point (14 atoms, 168 k-points): 14 s on 16 vCPUs (AMD EPYC).", "Together these used 7.5 vCPU-minutes."]}}